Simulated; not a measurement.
{"formula": "SrLaAsTe", "space_group": "R3m", "property": "band gap", "method": {"name": "HSE06, without phonons or spin–orbit coupling, but for the values that name the coupling", "program": "dft", "known_error": "In our tests on 150 semiconductors to which it gave 1 to 4 eV, HSE06 missed the measured gap by 0.3 eV on average, and was up to about 1 eV too narrow in ionic ones."}, "notes": ["The change that spin–orbit coupling makes to the gap is from HSE06 made self-consistent with it.", "In our tests on 16 gaps under 4 eV, HSE06 with the coupling was 0.2 eV narrower than measured on average, and it can be 1 eV narrower in an ionic crystal.", "Coordinates of k are in the reciprocal axes of the conventional cell."], "structure": {"cell": {"a": 4.511, "c": 22.513}, "sites": [["Sr", "3a", 0, 0, 0], ["La", "3a", 0, 0, 0.4833], ["As", "3a", 0, 0, 0.7485], ["Te", "3a", 0, 0, 0.241]], "relaxed_in": "r²SCAN+rVV10", "starting_structure": "a calculated one from the Alexandria database"}, "values": {"band_gap_eV": 1.32, "gap_type": "indirect", "valence_top_at": "Γ", "conduction_bottom_at": "zone-boundary point k = (0, 0.5, 1)", "least_direct_gap_eV": 1.82, "least_direct_gap_at": "zone-boundary point k = (0, 0.5, 1)", "band_gap_with_spin_orbit_eV": 1.13, "least_direct_gap_with_spin_orbit_eV": 1.73}, "ground_state": {"method": "r²SCAN+rVV10", "program": "dft", "energy_above_hull_meV_per_atom": 73, "band_gap_eV": 1.11, "band_gap_with_spin_orbit_eV": 0.94, "magnetic_order": "none"}, "run_times": {"this_property": ["HSE06 single point, 2 runs (4 atoms): 8 s (32 k-points) and 15 s (108 k-points) on 16 vCPUs (AMD EPYC).", "HSE06+SOC single point (4 atoms, 32 k-points): 36 s on 16 vCPUs (AMD EPYC).", "Together these used 16 vCPU-minutes."]}}